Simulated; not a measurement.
{"formula": "Sc7Al3", "space_group": "Immm", "property": "electric field gradients and quadrupole couplings", "method": {"name": "r²SCAN", "program": "dft", "known_error": "In our tests on 74 crystals, none a known magnet or with a U, 83 quadrupole couplings lay typically 10% from the measured ones, but small ones can be far off, and in four salts with nearly degenerate d orbitals Fe's Mössbauer splittings were mostly 1.6 to 3 times too large."}, "notes": ["The gradients are for atoms at rest. Vzz is the tensor's principal value of largest size. A coupling is the size of eQVzz/h, for the isotope's tabulated quadrupole moment Q (Stone, IAEA, INDC(NDS)-0833, 2021). A site's number counts its element's sites in the structure's order.", "The gradients are those of the magnetic state, whose order, uneven filling of the orbitals or slight distortion can give a site a gradient or an asymmetry that the structure's symmetry forbids. Where it makes a site's atoms differ, the largest is given. An NQR line leaves out the hyperfine field of that order, which would split it."], "caution": "Some of these results are doubtful; see the notes after them.", "structure": {"cell": {"a": 4.748, "b": 6.2, "c": 14.668}, "sites": [["Sc", "2a", 0, 0, 0], ["Sc", "4j", 0.5, 0, 0.2994], ["Sc", "8l", 0, 0.2466, 0.3901], ["Al", "2d", 0.5, 0, 0.5], ["Al", "4i", 0, 0, 0.1985]], "relaxed_in": "r²SCAN", "starting_structure": "a calculated one from the Alexandria database"}, "values": {"sites": {"Sc1": {"Vzz_1e21_V_per_m2": 0.57, "asymmetry": 0.45, "isotope": "45Sc", "quadrupole_coupling_size_MHz": 3.06, "highest_NQR_line_MHz": 0.641}, "Sc2": {"Vzz_1e21_V_per_m2": 1.36, "asymmetry": 0.27, "isotope": "45Sc", "quadrupole_coupling_size_MHz": 7.22, "highest_NQR_line_MHz": 1.54}, "Sc3": {"Vzz_1e21_V_per_m2": -1.17, "asymmetry": 0.32, "isotope": "45Sc", "quadrupole_coupling_size_MHz": 6.24, "highest_NQR_line_MHz": 1.32}, "Al1": {"Vzz_1e21_V_per_m2": -0.69, "asymmetry": 0.4, "Vzz_axis": "along c (towards a neighbouring Sc)", "isotope": "27Al", "quadrupole_coupling_size_MHz": 2.46, "highest_NQR_line_MHz": 0.716}, "Al2": {"Vzz_1e21_V_per_m2": -0.89, "asymmetry": 0.95, "Vzz_axis": "along a", "isotope": "27Al", "quadrupole_coupling_size_MHz": 3.14, "highest_NQR_line_MHz": 0.837}}}, "ground_state": {"method": "r²SCAN", "program": "dft", "energy_above_hull_meV_per_atom": 16, "magnetic_order": "ferromagnetic", "kind_of_order_is_decided_in_this_method": false}, "notes_on_the_results": {"notes": ["By Löwdin's projections, Al1's p orbital along the axis of Vzz holds 0.99 electrons, and the two across it 0.97 each on average; Al2's p orbital along the axis of Vzz holds 1.00 electrons, and the two across it 0.95 each on average. These counts move charge from anions to cations, so they compare only between sites with like neighbours, and to about 0.03 electron. In our tests an imbalance of under 0.2 electron followed the gradient poorly.", "At Sc1, Sc2 and Sc3, a coarser mesh of k-points may change the gradient by up to a quarter, or by 0.04 × 10²¹ V/m² where it is small.", "Where the asymmetry is near 1, Vzz's sign and axis say little.", "The remaining notes are on the crystal's structure and ground state.", "The magnetic order is undecided, since the lowest states are too close to rank with confidence. DFT often gives a metal weak moments that the real one lacks, so this one's may not be real."]}, "run_times": {"this_property": ["r²SCAN single point with electric field gradients, 2 runs (10 atoms, spin-polarised): 50 s (1,024 k-points) and 91 s (1,920 k-points) on 16 vCPUs (AMD EPYC).", "r²SCAN single point (10 atoms, 480 k-points, spin-polarised): 30 s on 16 vCPUs (AMD EPYC).", "Together these used 46 vCPU-minutes."]}}